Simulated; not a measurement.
{"formula": "IrCu3", "space_group": "P4/nmm", "property": "Mössbauer parameters", "of": {"nucleus": "193Ir"}, "method": {"name": "r²SCAN", "program": "dft", "known_error": "These runs use's own PAW data, which differ from the ground state's."}, "notes": ["Spin–orbit coupling is left out, which can move the gradients at and beside Ir. In our tests it moved some heavy elements' by next to nothing, and Bi's in Bi₂Se₃ by over half."], "values": {"sites": {"Ir": {"isomer_shift_mm_per_s": 0.19, "quadrupole_splitting_mm_per_s": 0.1, "Vzz_1e21_V_per_m2": 0.68, "asymmetry": 0, "Vzz_axis": "along c"}}}, "structure": {"origin_choice": 2, "cell": {"a": 2.693, "c": 13.522}, "sites": [["Ir", "2c", 0.25, 0.25, 0.0674], ["Cu", "2c", 0.25, 0.25, 0.3227], ["Cu", "2c", 0.25, 0.25, 0.5595], ["Cu", "2c", 0.25, 0.25, 0.7962]], "relaxed_in": "r²SCAN", "starting_structure": "a calculated one from the Alexandria database"}, "ground_state": {"method": "r²SCAN", "program": "dft", "energy_above_hull_meV_per_atom": 36, "magnetic_order": "none"}, "notes_on_the_results": {"notes": ["The parameters are for atoms at rest. Velocities are for the γ ray of 73 keV. The splitting has the sign of eQVzz, for the ground level's tabulated quadrupole moment Q of +751 mb (Stone, IAEA, INDC(NDS)-0833, 2021).", "At Ir, a coarser mesh of k-points changes the quadrupole splitting by 0.01 mm/s.", "By Löwdin's projections in the DFT code, Ir's d orbitals hold 7.96 electrons, and dxy + dx²−y² − (dxz + dyz)/2 − dz² is −0.10, with z along the axis of Vzz. These counts move charge from anions to cations, so they compare only between sites with like neighbours, and to about 0.03 electron. A positive imbalance makes Vzz more positive, but uneven p orbitals, which aren't counted, often outweigh it.", "The isomer shift is against Ir metal, from the density at the nucleus by a straight line that is fitted to the measured shifts of 7 sites. So few sites make the known error itself unsure, and five of them are complex ions, which we calculated in salts of our own choice."]}, "run_times": {"this_property": ["r²SCAN single point with electric field gradients (8 atoms, 3,872 k-points): 1.7 min on 4 vCPUs (Intel Xeon).", "r²SCAN single point with electric field gradients on a coarser k-mesh as a check (8 atoms, 1,944 k-points): 39 s on 4 vCPUs (Intel Xeon).", "r²SCAN single point (8 atoms, 900 k-points): 43 s on 4 vCPUs (Intel Xeon).", "Together these used 12 vCPU-minutes."]}}